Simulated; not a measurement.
{"formula": "Sr3Zn4Al2", "space_group": "C2/m", "property": "relaxed structure and formation energy", "method": {"name": "r²SCAN", "program": "dft", "known_error": "On alloys and other crystals with few anions or none in our tests, it missed measured formation enthalpies by 0.05 eV per atom and volumes by 1.5% on average. Its competing phases and elements may have used any of our builds. Put on one zero, their energies agreed within 0.13 meV per atom in nine of ten, but about one magnetic run in fifty ended in another state."}, "notes": ["A learned potential took the relaxation's first steps, and DFT finished it. No distortion of lower symmetry was looked for, except any that an order of spins or orbitals brings, so the crystal may be unstable against one.", "The hull is built from a list of measured and predicted phases of these elements, in the same method. Most of those were relaxed by a learned potential and then loosely by DFT, which in a few left the potential's cell as it was.", "The states at the Fermi level are averaged over about 0.1 eV.", "A label such as Sr1 counts that element's sites, in the structure's order.", "The formation energy is relative to fcc Sr (ferromagnetic in r²SCAN, unlike the real metal; the moments lower that metal by about 8 meV per Sr atom), hcp Zn and fcc Al.", "Our list of phases has no other structure of this formula, so none was compared."], "structure": {"cell": {"a": 11.683, "b": 4.548, "c": 8.912, "beta": 108.25}, "sites": [["Sr", "2a", 0, 0, 0], ["Sr", "4i", 0.374, 0, 0.3105], ["Zn", "4i", 0.1071, 0, 0.4244], ["Zn", "4i", 0.2735, 0, 0.9335], ["Al", "4i", 0.3305, 0, 0.6695]], "relaxed_in": "r²SCAN", "before_relaxation": {"source": "a calculated one, made by putting other elements into a structure from the Materials Project or the Crystallography Open Database and relaxing it with the learned potential PET-OMat", "space_group": "C2/m", "cell": {"a": 11.758, "b": 4.626, "c": 8.994, "beta": 109.76}, "sites": [["Sr", "2a", 0, 0, 0], ["Sr", "4i", 0.3711, 0, 0.3132], ["Zn", "4i", 0.1083, 0, 0.4207], ["Zn", "4i", 0.2717, 0, 0.9336], ["Al", "4i", 0.3348, 0, 0.676]]}}, "values": {"formation_energy_eV_per_atom": -0.256, "energy_above_hull_meV_per_atom": 19, "cohesive_energy_eV_per_atom": 2.31, "band_gap_eV": 0.0, "states_at_fermi_level_per_eV_per_atom": 0.51, "unenhanced_sommerfeld_coefficient_mJ_per_K2_per_mol_of_atoms": 1.21, "density_g_per_cm3": 4.27, "volume_Å3_per_atom": 24.98, "magnetic_order": "none", "dimensions_of_bonding": 3, "is_polar": false, "nearest_neighbours_Å": {"Zn–Al": 2.6, "Sr–Zn": 3.19}, "neighbours": {"Sr1": "8 Zn (4 at 3.40, 2 at 3.43 and 2 at 3.59 Å) and 4 Al at 3.76 Å", "Sr2": "8 Zn at 3.19 to 3.57 Å, 4 Al (2 at 3.34, 1 at 3.39 and 1 at 3.40 Å) and 1 Sr at 3.72 Å", "Zn1": "3 Al (2 at 2.60 and 1 at 2.83 Å), 1 Zn at 3.19 Å and 6 Sr at 3.24 to 3.59 Å", "Zn2": "1 Al at 2.64 Å, 2 Zn at 2.70 Å and 6 Sr at 3.19 to 3.43 Å", "Al": "4 Zn (2 at 2.60, 1 at 2.64 and 1 at 2.83 Å) and 6 Sr at 3.34 to 3.76 Å"}, "shortest_distances_of_other_pairs_Å": {"Al–Al": 3.78}, "lowest_mixture_of_other_formulas": [{"formula": "Sr2Zn2Al", "space_group": "Immm", "share_of_atoms": 0.556, "formation_energy_eV_per_atom": -0.257, "structure_is_from": "Alexandria"}, {"formula": "SrZn2Al2", "space_group": "I4/mmm", "share_of_atoms": 0.278, "formation_energy_eV_per_atom": -0.329, "structure_is_by_analogy": true}, {"formula": "SrZn2", "space_group": "Imma", "share_of_atoms": 0.167, "formation_energy_eV_per_atom": -0.246, "structure_is_from": "the Materials Project"}], "energy_above_that_mixture_meV_per_atom": 19}, "notes_on_the_results": {"notes": ["The relaxed crystal is itself among the listed phases, one from Alexandria.", "No lower state came from starting with parallel spins."]}, "run_times": {"relaxation_and_ground_state": ["The learned potential PET-MAD, first guess at the structure, which DFT may not use (9 atoms): 12 s on 4 vCPUs (AMD EPYC).", "r²SCAN single point, 2 runs (9 atoms): 14 s (50 k-points, spin-polarised) and 14 s (180 k-points, light settings) on 4 vCPUs (AMD EPYC).", "r²SCAN single point, 3 runs (9 atoms): from 8 s (180 k-points, spin-polarised, light settings) to 10 s (480 k-points) on 16 vCPUs (AMD EPYC), summing to 27 s.", "r²SCAN relaxation (9 atoms, 192 k-points, 5 steps): 13 s on 16 vCPUs (AMD EPYC).", "r²SCAN single point with band energies (9 atoms, 240 k-points, bands at 282 k-points): 12 s on 16 vCPUs (AMD EPYC).", "Together these used 17 vCPU-minutes."]}}